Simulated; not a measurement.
{"formula": "TlMo3O8", "space_group": "C2/m", "property": "magnetic ground state among collinear orders", "method": {"name": "r²SCAN+U (U = 2.7 eV on Mo)", "program": "dft", "known_error": "On oxides and halides with a U in our tests, it told rightly whether a magnet has a net moment or is an antiferromagnet in 158 of 184, missed measured ordered moments by 0.3 μB on average, and gave an order to 10 of 11 that really have none. Its competing phases and elements may have used any of our builds. Put on one zero, their energies agreed within 0.13 meV per atom in nine of ten, but about one magnetic run in fifty ended in another state."}, "notes": ["The moments are spins alone, and a site's is that within a sphere whose radius is about 0.4 of its atom's shortest bond. That holds only a third to three quarters of a 4d or 5d ion's spin.", "A label such as Mo1 counts that element's sites, in the structure's order.", "The values with spin–orbit coupling rest on a further run, with no atom moved and the spins started along c. All the others leave it out.", "The gap in r²SCAN+U may be too narrow, but a U on Mo or W can also open a gap in a crystal that is really a metal."], "caution": "Some of these results are doubtful; see the notes after them.", "values": {"magnetic_order": "antiferromagnetic", "kind_of_order_is_decided_in_this_method": true, "net_moment_μB_per_formula_unit": 0.0, "site_moments_μB": {"Mo1": [1.65, -1.65]}, "with_spin_orbit": {"sizes_of_spin_moments_μB": {"Mo": {"from": 0.03, "to": 1.65}}}, "without_it_on_the_same_k_points": {"sizes_of_spin_moments_μB": {"Mo": {"from": 0.03, "to": 1.65}}}, "list_of_orders": [{"order": "the ground state's order (spins opposed in half of the Mo1–Mo1 pairs at 5.60 Å and none at 7.81 Å)", "energy_meV_per_magnetic_atom": -10.0}, {"order": "spins opposed in half of the Mo1–Mo1 pairs at 5.60 Å and all at 7.81 Å", "energy_meV_per_magnetic_atom": -9.9}, {"order": "spins opposed in all of the Mo1–Mo1 pairs at 5.60 Å and none at 7.81 Å", "energy_meV_per_magnetic_atom": -1.0}, {"order": "spins opposed in all of the Mo1–Mo1 pairs at 5.60 Å and all at 7.81 Å", "energy_meV_per_magnetic_atom": -0.7}, {"order": "parallel spins", "energy_meV_per_magnetic_atom": 0}]}, "structure": {"cell": {"a": 9.557, "b": 5.903, "c": 7.784, "beta": 91.81}, "sites": [["Tl", "2a", 0, 0, 0], ["Mo", "2c", 0, 0, 0.5], ["Mo", "4i", 0.3589, 0, 0.7223], ["O", "4i", 0.2073, 0, 0.5865], ["O", "4i", 0.3151, 0, 0.9353], ["O", "8j", 0.0403, 0.2497, 0.3167]], "relaxed_in": "r²SCAN+U (U = 2.7 eV on Mo)", "starting_structure": "a guess, made by putting other elements into another crystal's structure, and relaxing or resizing it with learned potentials"}, "ground_state": {"method": "r²SCAN+U", "program": "dft", "energy_above_hull_meV_per_atom": 12}, "notes_on_the_results": {"notes": ["By their coarse meshes of k-points, the list's energies can be several meV off.", "Spins are opposed in half of the Mo1–Mo1 pairs at 5.62 Å and in all at 5.90 Å. The spins form alternating (110) layers, 5.0 Å apart.", "This is the lowest state found from seven collinear starts. The list's distances and energies, per magnetic atom, are from rougher runs with fewer k-points, on the structure relaxed from parallel spins. With the two compared states relaxed and with the full k-points, this state lies 10.2 meV per magnetic atom below parallel spins. The list leaves out further states, from +0.1 up. The atoms that count as magnetic here are 1/3 of the Mo.", "In its magnetic order, a distortion shifts atoms by up to 0.01 Å, which is averaged out in the structure that is given."]}}